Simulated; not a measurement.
{"series": "Ions by the loss of Cl from RuMeClₙ, in the gas", "what_changes": "the number of Cl ligands, n", "about": "These values are gathered from the members' own records, and the series may have further members that aren't given here. A pair of members is compared in the methods that have both. The methods disagree on it if two put it in opposite orders, each by more than any stated margin, and it's otherwise too close to tell if one is within that margin. Signs are counted likewise. A percentage is null where the mean size is within the margin. Agreement between methods doesn't show that they're right.", "quantities": [{"quantity": "the threshold at 0 K of dissociative attachment, with the electron on what is lost, in eV", "methods_and_checks": ["A threshold is the least energy that an electron has to bring for the parts at rest, with no barrier or resonance calculated, and a negative one means that the step gives out energy. Single points in PySCF, in a triple-zeta basis with diffuse functions (quadruple zeta for CCSD(T)), on ωB97X-D3(BJ) structures, with a shared spin–orbit shift and, unless the value is vertical, zero-point energy. A member may never have been made. Each ion has the lowest form that any start reached. Other isomers weren't searched for, and may lie lower. Thresholds of attachment aren't checked against measurements."], "members": [{"member": "e⁻ + RuMeCl → RuMe + Cl⁻", "note": "The triplet of RuMeCl lies too close to its quintet to be sure of its spin.", "ωB97M-V": 0.07, "PBE0-D3(BJ)": 0.18, "r²SCAN-D4": 0.25, "B2GP-PLYP-D3(BJ)": 0.11, "CCSD(T)": 0.22}, {"member": "e⁻ + RuMeCl2 → RuMeCl + Cl⁻", "note": "The triplet of RuMeCl lies too close to its quintet to be sure of its spin.", "ωB97M-V": 0.01, "PBE0-D3(BJ)": 0.15, "r²SCAN-D4": 0.32, "B2GP-PLYP-D3(BJ)": 0.13, "CCSD(T)": 0.1}, {"member": "e⁻ + RuMeCl3 → RuMeCl2 + Cl⁻", "note": "The methods disagree on the spin of RuMeCl3: the triplet is lower in r²SCAN-D4, by up to 0.02 eV. The relaxed RuMeCl3 is taken as the singlet in every method.", "ωB97M-V": -1.09, "PBE0-D3(BJ)": -1.0, "r²SCAN-D4": -0.8, "B2GP-PLYP-D3(BJ)": -0.79, "CCSD(T)": -1.04}], "agreement": {"margin": 0.05, "all methods": {"on_each_member's_sign": {"agree": 2, "disagree": 0, "too_close_to_tell": 1}, "on_each_pair's_order": {"agree": 2, "disagree": 1}}, "PBE0-D3(BJ) against ωB97M-V": {"on_each_member's_sign": {"agree": 2, "disagree": 0, "too_close_to_tell": 1}, "on_each_pair's_order": {"agree": 2, "disagree": 0, "too_close_to_tell": 1}, "mean_difference": 0.113, "mean_absolute_difference_as_percent_of_the_mean_size": 29.1, "mean_absolute_difference_in_changes_between_members_as_percent_of_their_mean_size": 4.3}, "r²SCAN-D4 against ωB97M-V": {"on_each_member's_sign": {"agree": 2, "disagree": 0, "too_close_to_tell": 1}, "on_each_pair's_order": {"agree": 2, "disagree": 1}, "mean_difference": 0.26, "mean_absolute_difference_as_percent_of_the_mean_size": 66.7, "mean_absolute_difference_in_changes_between_members_as_percent_of_their_mean_size": 11.2}, "B2GP-PLYP-D3(BJ) against ωB97M-V": {"on_each_member's_sign": {"agree": 2, "disagree": 0, "too_close_to_tell": 1}, "on_each_pair's_order": {"agree": 2, "disagree": 0, "too_close_to_tell": 1}, "mean_difference": 0.153, "mean_absolute_difference_as_percent_of_the_mean_size": 39.3, "mean_absolute_difference_in_changes_between_members_as_percent_of_their_mean_size": 22.4}, "CCSD(T) against ωB97M-V": {"on_each_member's_sign": {"agree": 2, "disagree": 0, "too_close_to_tell": 1}, "on_each_pair's_order": {"agree": 3, "disagree": 0}, "mean_difference": 0.0967, "mean_absolute_difference_as_percent_of_the_mean_size": 24.8, "mean_absolute_difference_in_changes_between_members_as_percent_of_their_mean_size": 8.6}}}, {"quantity": "the threshold at 0 K of dissociative ionisation, in eV", "methods_and_checks": ["A threshold is the least energy that an electron has to bring for the parts at rest, with no barrier or resonance calculated, and a negative one means that the step gives out energy. Single points in PySCF, in a triple-zeta basis with diffuse functions (quadruple zeta for CCSD(T)), on ωB97X-D3(BJ) structures, with a shared spin–orbit shift and, unless the value is vertical, zero-point energy. A member may never have been made. Each ion has the lowest form that any start reached. Other isomers weren't searched for, and may lie lower. The check that follows covers only the members that are marked as within it. On 16 measured thresholds of dissociative ionisation (of halomethanes, three hydrides and three carbonyls), ωB97M-V is off by a mean of 0.25 eV (2.1%), which passes the limit of 3% that was set beforehand, as do its trends."], "members": [{"member": "e⁻ + RuMeCl → RuMe⁺ + Cl + 2 e⁻", "note": "The triplet of RuMeCl lies too close to its quintet to be sure of its spin. The triplet of RuMe⁺ lies too close to its quintet to be sure of its spin.", "ωB97M-V": 11.16, "PBE0-D3(BJ)": 11.16, "r²SCAN-D4": 11.28, "B2GP-PLYP-D3(BJ)": 11.06, "CCSD(T)": 11.17}, {"member": "e⁻ + RuMeCl2 → RuMeCl⁺ + Cl + 2 e⁻", "ωB97M-V": 11.77, "PBE0-D3(BJ)": 11.78, "r²SCAN-D4": 11.87, "B2GP-PLYP-D3(BJ)": 11.8, "CCSD(T)": 11.83}, {"member": "e⁻ + RuMeCl3 → RuMeCl2⁺ + Cl + 2 e⁻", "note": "The methods disagree on the spin of RuMeCl3: the triplet is lower in r²SCAN-D4, by up to 0.02 eV. The relaxed RuMeCl3 is taken as the singlet in every method. The methods disagree on the spin of RuMeCl2⁺: the quintet is lower in PBE0-D3(BJ) and r²SCAN-D4, by up to 0.09 eV. The relaxed RuMeCl2⁺ is taken as the triplet in every method.", "ωB97M-V": 11.72, "PBE0-D3(BJ)": 11.6, "r²SCAN-D4": 11.62, "B2GP-PLYP-D3(BJ)": 11.73, "CCSD(T)": 11.68}], "agreement": {"margin": 0.05, "all methods": {"on_each_member's_sign": {"agree": 3, "disagree": 0}, "on_each_pair's_order": {"agree": 2, "disagree": 0, "too_close_to_tell": 1}}, "PBE0-D3(BJ) against ωB97M-V": {"on_each_member's_sign": {"agree": 3, "disagree": 0}, "on_each_pair's_order": {"agree": 2, "disagree": 0, "too_close_to_tell": 1}, "mean_difference": -0.0367, "mean_absolute_difference_as_percent_of_the_mean_size": 0.4, "mean_absolute_difference_in_changes_between_members_as_percent_of_their_mean_size": 21.3}, "r²SCAN-D4 against ωB97M-V": {"on_each_member's_sign": {"agree": 3, "disagree": 0}, "on_each_pair's_order": {"agree": 2, "disagree": 0, "too_close_to_tell": 1}, "mean_difference": 0.04, "mean_absolute_difference_as_percent_of_the_mean_size": 0.9, "mean_absolute_difference_in_changes_between_members_as_percent_of_their_mean_size": 36.1}, "B2GP-PLYP-D3(BJ) against ωB97M-V": {"on_each_member's_sign": {"agree": 3, "disagree": 0}, "on_each_pair's_order": {"agree": 2, "disagree": 0, "too_close_to_tell": 1}, "mean_difference": -0.02, "mean_absolute_difference_as_percent_of_the_mean_size": 0.4, "mean_absolute_difference_in_changes_between_members_as_percent_of_their_mean_size": 21.3}, "CCSD(T) against ωB97M-V": {"on_each_member's_sign": {"agree": 3, "disagree": 0}, "on_each_pair's_order": {"agree": 2, "disagree": 0, "too_close_to_tell": 1}, "mean_difference": 0.01, "mean_absolute_difference_as_percent_of_the_mean_size": 0.3, "mean_absolute_difference_in_changes_between_members_as_percent_of_their_mean_size": 16.4}}}, {"quantity": "the threshold at 0 K of dissociative attachment, with the electron on what remains, in eV", "methods_and_checks": ["A threshold is the least energy that an electron has to bring for the parts at rest, with no barrier or resonance calculated, and a negative one means that the step gives out energy. Single points in PySCF, in a triple-zeta basis with diffuse functions (quadruple zeta for CCSD(T)), on ωB97X-D3(BJ) structures, with a shared spin–orbit shift and, unless the value is vertical, zero-point energy. A member may never have been made. Each ion has the lowest form that any start reached. Other isomers weren't searched for, and may lie lower. Thresholds of attachment aren't checked against measurements."], "members": [{"member": "e⁻ + RuMeCl → RuMe⁻ + Cl", "note": "The triplet of RuMeCl lies too close to its quintet to be sure of its spin. In ωB97M-V, RuMe⁻ is a mixture of spins (⟨S²⟩ is 2.24, against 2.00 for a pure triplet), and no energy is corrected for that.", "ωB97M-V": 2.96, "PBE0-D3(BJ)": 3.05, "r²SCAN-D4": 3.05, "B2GP-PLYP-D3(BJ)": 3.03, "CCSD(T)": 2.91}, {"member": "e⁻ + RuMeCl2 → RuMeCl⁻ + Cl", "ωB97M-V": 1.4, "PBE0-D3(BJ)": 1.74, "r²SCAN-D4": 1.96, "B2GP-PLYP-D3(BJ)": 1.49, "CCSD(T)": 1.47}, {"member": "e⁻ + RuMeCl3 → RuMeCl2⁻ + Cl", "note": "The methods disagree on the spin of RuMeCl3: the triplet is lower in r²SCAN-D4, by up to 0.02 eV. The relaxed RuMeCl3 is taken as the singlet in every method.", "ωB97M-V": -0.16, "PBE0-D3(BJ)": 0.14, "r²SCAN-D4": 0.45, "B2GP-PLYP-D3(BJ)": 0.2, "CCSD(T)": -0.02}], "agreement": {"margin": 0.05, "all methods": {"on_each_member's_sign": {"agree": 2, "disagree": 1}, "on_each_pair's_order": {"agree": 3, "disagree": 0}}, "PBE0-D3(BJ) against ωB97M-V": {"on_each_member's_sign": {"agree": 2, "disagree": 1}, "on_each_pair's_order": {"agree": 3, "disagree": 0}, "mean_difference": 0.243, "mean_absolute_difference_as_percent_of_the_mean_size": 16.2, "mean_absolute_difference_in_changes_between_members_as_percent_of_their_mean_size": 8.0}, "r²SCAN-D4 against ωB97M-V": {"on_each_member's_sign": {"agree": 2, "disagree": 1}, "on_each_pair's_order": {"agree": 3, "disagree": 0}, "mean_difference": 0.42, "mean_absolute_difference_as_percent_of_the_mean_size": 27.9, "mean_absolute_difference_in_changes_between_members_as_percent_of_their_mean_size": 16.7}, "B2GP-PLYP-D3(BJ) against ωB97M-V": {"on_each_member's_sign": {"agree": 2, "disagree": 1}, "on_each_pair's_order": {"agree": 3, "disagree": 0}, "mean_difference": 0.173, "mean_absolute_difference_as_percent_of_the_mean_size": 11.5, "mean_absolute_difference_in_changes_between_members_as_percent_of_their_mean_size": 9.3}, "CCSD(T) against ωB97M-V": {"on_each_member's_sign": {"agree": 2, "disagree": 0, "too_close_to_tell": 1}, "on_each_pair's_order": {"agree": 3, "disagree": 0}, "mean_difference": 0.0533, "mean_absolute_difference_as_percent_of_the_mean_size": 5.8, "mean_absolute_difference_in_changes_between_members_as_percent_of_their_mean_size": 6.1}}}]}